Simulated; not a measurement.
{"step": "CH2* → CH* + H*", "face": "Ti₅Si₃(0001)", "about": "Part of a network of reactions for the thermal atomic layer deposition of Ti5Si3 on itself. The slab was cut from the crystal at rev-vdW-DF2's lattice (a = 7.444, c = 5.105 Å), and is 7.7 Å thick, with its lowest 53% of atoms held and Si and Ti outermost. In rev-vdW-DF2 it had the lowest surface energy of 13 endings of 3 low-index faces that aren't polar, each in its smallest cell, at chemical potentials midway between those of the film's equilibria with its two neighbouring solids. It's a magnet in rev-vdW-DF2, with up to 0.3 μB on an atom, and the learned potentials that proposed its structures take no spin. In rev-vdW-DF2's tests of this slab with Cl, CO and an adatom, a finer k-mesh than the energies' moved an energy of adsorption by up to 0.005 eV (0.2%), and more held layers by 0.08 eV (3.8%), where the percentages are of those energies' mean size. The moments lie in the slab's held underside, and the calculated crystal has none. They vary by a few μB a cell with the method and the k-mesh, at little cost in energy. r²SCAN+rVV10 would make the clean slab a stronger magnet, and 10 meV an atom lower than without spin, but that state isn't used.", "method": "Plane-wave PAW DFT in our DFT code. rev-vdW-DF2 made the structures and vibrations, from starts that learned potentials proposed, and r²SCAN+rVV10, optB88-vdW and RPBE are single points on those structures. optB88-vdW is close kin to rev-vdW-DF2, so their agreement shows little, and RPBE has no dispersion, so it binds large fragments too weakly. A star marks what is adsorbed. Each fragment is alone in its cell on a clean face, where a film that grows is crowded and rough. Energies are electronic, with no zero-point energy unless they say so. The slab is Ti54Si36, with its lowest 48 atoms held, in a cell of 1.44 nm² by 22.5 Å, with a dipole correction. Its k-mesh is 2×2 shifted for structures and 3×3 shifted for energies, which are extrapolated from a Gaussian smearing of 0.2 eV. Each energy had a search for lower electronic states. rev-vdW-DF2's also tested for a magnet, and the other methods have spin only where it found one. Wavenumbers are with the slab held still, so by the reduced mass the stretch of a bond to one of its atoms is too low, by up to about half where that atom is much the lighter. Reactants and products are each at their lowest found, and apart, from runs that aren't among those timed here. Atoms count as bonded within 1.22 times the sum of their covalent radii plus 0.1 Å, and hollows of different stacking aren't told apart.", "search": "The learned potential PET-MAD began 18 scans and 40 guesses with the bonds half made, and refined the lowest, which it also tried at 24 other places. Another learned potential climbed from 32 copies of the lowest tops. DFT tried 3 of the lowest paths, and a lower one may exist. Moves between sites and conformers are taken to be faster than the step. One calculator jumped between all these structures, which is the likely cause of any warning on its trajectory's energy.", "known_errors": ["Against 15 barriers of small molecules on Ru, Rh, Ir and NiAl, derived from measurements (three are those of functionals that match molecular beams, one of them RPBE), the mean absolute error was 0.41 eV (46% of the mean size) in rev-vdW-DF2, 0.50 (55%) in r²SCAN+rVV10, 0.35 (39%) in optB88-vdW and 0.16 (18%) in RPBE. On average rev-vdW-DF2 put the 7 from the gas 0.56 eV (77%) too low, the 5 splittings on the surface 0.29 eV (31%) too low and the 3 recombinations 0.28 eV (22%) too high. In rev-vdW-DF2, 29 differences between them of over 0.2 eV (0.87 on average) were 58% off, and 86% had the right sign. So rev-vdW-DF2 missed our pass mark (0.2 eV and 25%, with differences under 50% off and 85% right in sign). RPBE met it. Trends between faces are barely tested. No measured case had a halogen, a precursor or a large ligand, or was on Mo or a silicide.", "A random 162 steps were searched again on PET-MAD alone, about three times as hard and from another seed. In rev-vdW-DF2 its top was over 0.1 eV lower (about 14% of a typical barrier) in 24, and that much higher in 11. Only 10 of the lower ones were converged saddles that lead to the products, and those were at most 0.5 eV lower.", "As a test of the program alone, VASP made r²SCAN+rVV10 single points on the same structures for 1099 steps of smaller fragments without spin. Its barriers differed from our DFT code's by a mean 0.004 eV (0.6% of their mean size), and by at most 0.03."], "outcome": "The top is a saddle that was converged on DFT's forces, with a negative curvature along its mode. DFT relaxations from its two sides gave the structures before and after it. Those could stop at 0.05 eV/Å, so either may be a shelf and no true minimum.", "top_above_the_reactants_eV": {"rev-vdW-DF2": 0.52, "r²SCAN+rVV10": 0.53, "optB88-vdW": 0.53, "RPBE": 0.49, "range": "0.04 eV, 8% of their mean size (0.01 eV without RPBE)"}, "reaction_energy_eV": {"rev-vdW-DF2": -0.99, "r²SCAN+rVV10": -1.1, "optB88-vdW": -1.02, "RPBE": -1.0, "range": "0.11 eV, 11% of their mean size (0.11 eV without RPBE)", "signs": "agree"}, "rates": {"about": "By transition-state theory, at kT/h over the highest in free energy of the top and the two sides, with no tunnelling, diffusion or count of equivalent paths. Where two fragments meet, a constant is per site, and is to be multiplied by both coverages. The adsorbate's atoms vibrate harmonically on a rigid slab, with imaginary modes and those under 50 cm⁻¹ raised to that, which understates the entropy of what is loosely bound.", "°C": [200, 300, 400], "forward": {"rev-vdW-DF2_zero_point_change_to_the_top_eV": -0.09, "rev-vdW-DF2_prefactor_over_the_top_at_300_°C_per_s": "3.5e+12", "log10_rate_constant_per_s": {"rev-vdW-DF2": [7.9, 8.8, 9.3], "r²SCAN+rVV10": [7.8, 8.6, 9.2], "optB88-vdW": [7.8, 8.7, 9.3], "RPBE": [8.2, 9.0, 9.5], "range": [0.4, 0.4, 0.3], "range_without_RPBE": [0.1, 0.2, 0.1]}}, "backward": {"rev-vdW-DF2_zero_point_change_to_the_top_eV": -0.02, "rev-vdW-DF2_prefactor_over_the_top_at_300_°C_per_s": "7.9e+12", "log10_rate_constant_per_s": {"rev-vdW-DF2": [-3.1, -0.3, 1.7], "r²SCAN+rVV10": [-4.4, -1.4, 0.8], "optB88-vdW": [-3.5, -0.6, 1.4], "RPBE": [-2.8, 0.0, 1.9], "range": [1.6, 1.4, 1.1], "range_without_RPBE": [1.3, 1.1, 0.9]}}}, "in_rev-vdW-DF2": {"apart": {"CH2*": "C to 3 Ti; H to 1 Ti (×2)", "CH*": "C to 1 Si and 3 Ti", "H*": "H to 3 Ti"}, "along_the_path": {"before": {"eV_against_the_top_on_the_structures_mesh": -0.49, "parting_C1–H2_Å": 1.12, "bonded": "C to 1 Si and 2 Ti"}, "top": {"eV_against_the_top_on_the_structures_mesh": 0.0, "parting_C1–H2_Å": 1.58, "bonded": "C to 1 Si and 2 Ti; H to 2 Ti"}, "after": {"eV_against_the_top_on_the_structures_mesh": -0.38, "parting_C1–H2_Å": 2.42, "bonded": "C to 1 Si and 2 Ti; H to 1 Si and 2 Ti"}}, "at_the_top": {"bonds_to_the_slab_Å": {"C1–Ti(s)": [2.07, 2.07], "C1–Si(s)": [2.08], "H2–Ti(s)": [1.82, 2.02]}, "own_bonds_Å": {"C1–H3": 1.1}, "bader_charge_e": -1.45, "bader_charges_e": {"C1": -1.25, "H2": -0.26, "H3": 0.05}, "work_function_eV": {"clean": 4.54, "with_it": 4.44}, "d_band_centre_of_the_bonded_atoms_when_clean_eV": 0.95, "moment_of_the_cell_μB": {"clean": 2.07, "with_it": 3.06}, "largest_move_of_a_slab_atom_Å": 0.3, "wavenumbers_cm-1": "930i 254 447 467 588 809 1028 1454 2955", "structure_Å": "C1 0.00 0.00 0.99; H2 -1.00 -1.22 0.97; H3 0.18 -0.01 2.08; Ti(s) -1.71 -0.01 -0.19; Ti(s) 1.71 0.00 -0.17; Si(s) -0.01 1.86 0.06; Ti(s) 0.01 -2.49 -0.23"}}, "doubts": ["Some of these results are doubtful; see the notes after them."], "notes_on_the_results": {"doubts": ["CH2* has no spin in r²SCAN+rVV10, which would make the slab a stronger magnet. Its energy includes rev-vdW-DF2's change with spin less the clean slab's, of -0.01 eV.", "CH2* had the program's warning on its electronic state: unconfirmed state.", "CH* has no spin in r²SCAN+rVV10, which would make the slab a stronger magnet. Its energy includes rev-vdW-DF2's change with spin less the clean slab's, of -0.02 eV.", "CH* had the program's warning on its electronic state: unconfirmed state.", "H* has no spin in r²SCAN+rVV10, which would make the slab a stronger magnet. Its energy includes rev-vdW-DF2's change with spin less the clean slab's, of -0.03 eV.", "H* had the program's warning on its electronic state: changed order, unconfirmed state.", "The top has no spin in r²SCAN+rVV10, which would make the slab a stronger magnet. Its energy includes rev-vdW-DF2's change with spin less the clean slab's, of -0.02 eV.", "The top had the program's warning on its electronic state: unconfirmed state."]}, "run_times": ["a search for a fragment's poses with the learned potential PET-MAD (93 atoms): 124 s on 16 vCPUs (AMD EPYC).", "a search for a step's saddles with the learned potential PET-MAD (93 atoms): 1,114 s on 16 vCPUs (AMD EPYC).", "rev-vdW-DF2 search for a saddle and its ends in our DFT code, with the learned potential PET-MAD choosing the steps, 2 runs (93 atoms): 2,544 to 6,940 s each on 16 vCPUs (Intel Xeon).", "rev-vdW-DF2 relaxation of a slab in our DFT code (90 atoms): 360 s on 16 vCPUs (AMD EPYC).", "rev-vdW-DF2 single point on a slab in our DFT code, with a search for lower electronic states, 5 runs (90 to 93 atoms): 64 to 2,217 s each on 16 vCPUs (AMD EPYC, Intel Xeon).", "r²SCAN+rVV10 single point on a slab in our DFT code, with a search for lower electronic states, 2 runs (90 to 93 atoms): 187 to 191 s each on 16 vCPUs (AMD EPYC).", "optB88-vdW single point on a slab in our DFT code, with a search for lower electronic states, 2 runs (90 to 93 atoms): 988 to 1,603 s each on 16 vCPUs (AMD EPYC, Intel Xeon).", "RPBE single point on a slab in our DFT code, with a search for lower electronic states, 2 runs (90 to 93 atoms): 799 to 977 s each on 16 vCPUs (AMD EPYC).", "searches for saddles and their ends with a learned potential, and not DFT (93 atoms): 12 s on one shared H100.", "rev-vdW-DF2 force constants of an adsorbate by finite differences in our DFT code (93 atoms): 935 s on 16 vCPUs (Intel Xeon)."]}